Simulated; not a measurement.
{"formula": "AuAsSe4", "space_group": "P-1", "property": "effective masses", "method": {"name": "r²SCAN+rVV10 without spin–orbit coupling or phonons, as the bare bands' conductivity masses, averaged over each edge's carriers at 300 K", "program": "The DFT code and BoltzTraP2 26.3.1", "known_error": "In our tests against HSE06 with spin–orbit coupling, r²SCAN's mean masses were 8% off for the electrons of 12 semiconductors and 13% off for the holes of nine, which were mostly too light."}, "notes": ["A carrier's mass is the harmonic mean over directions.", "The distance to the next band is the least at one k-point, among the states within 0.1 eV of the edge.", "Coordinates of k are in the reciprocal axes of the conventional cell."], "caution": "Some of these results are doubtful; see the notes after them.", "structure": {"cell": {"a": 6.005, "b": 7.492, "c": 8.035, "alpha": 81.82, "beta": 97.93, "gamma": 81.14}, "sites": [["Au", "1a", 0, 0, 0], ["Au", "1h", 0.5, 0.5, 0.5], ["As", "2i", 0.1887, 0.7168, 0.7387], ["Se", "2i", 0.1407, 0.2502, 0.136], ["Se", "2i", 0.1503, 0.7395, 0.4442], ["Se", "2i", 0.3333, 0.9597, 0.847], ["Se", "2i", 0.4388, 0.4352, 0.8005]], "relaxed_in": "r²SCAN+rVV10", "starting_structure": "a calculated one from the Alexandria database"}, "values": {"electron_mass_mₑ": 0.67, "electron_masses_by_direction_mₑ": {"at 19° from c": 0.47, "at 26° from [1−11]": 0.74, "at 11° from [110]": 1.0}, "electron_density_of_states_mass_mₑ": 1.1, "effective_density_of_conduction_states_at_300_K_per_cm3": 3e+19, "conduction_bottom_at": "zone-boundary point k = (0.5, 0, 0)", "distance_to_the_next_conduction_band_eV": 0.12, "hole_mass_mₑ": 1.4, "hole_masses_by_direction_mₑ": {"at 7° from [111]": 0.89, "at 14° from [11−1]": 1.4, "at 12° from [1−10]": 3.1}, "hole_density_of_states_mass_mₑ": 3.1, "effective_density_of_valence_states_at_300_K_per_cm3": 1.3e+20, "valence_top_at": "near k = (−0.25, 0.25, 0.2)", "distance_to_the_next_valence_band_eV": 0.17}, "ground_state": {"method": "r²SCAN+rVV10", "program": "dft", "energy_above_hull_meV_per_atom": 112, "magnetic_order": "none"}, "notes_on_the_results": {"notes": ["HSE06 puts the valence top at Γ, so the holes' masses may differ from these.", "The remaining notes are on the crystal's structure and ground state.", "The crystal's relaxation moved far from the starting structure.", "At its size, the gap in r²SCAN+rVV10 is typically 20 to 40% too narrow, by our tests, and can be under half the real one."]}, "run_times": {"this_property": ["r²SCAN+rVV10 single point with band energies, 5 runs (12 atoms, 36 k-points): from 16 s (bands at 86 k-points) to 25 s (bands at 320 k-points) on 16 vCPUs (AMD EPYC), summing to 1.7 min.", "r²SCAN+rVV10 single point with band energies (12 atoms, 36 k-points, bands at 1 k-point): 12 s on 4 vCPUs (AMD EPYC).", "BoltzTraP2, band interpolation and Boltzmann transport (12 atoms, 6 bands, 580 irreducible k-points): 8 s on 4 vCPUs (AMD EPYC).", "Together these used 29 vCPU-minutes."]}}